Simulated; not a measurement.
{"formula": "SrCuCmSe3", "space_group": "Cmcm", "property": "refractive index and optical absorption", "method": {"name": "r²SCAN+rVV10 by independent particles, moved to HSE06's gap, without excitons, local fields, phonons or spin–orbit coupling", "program": "dft", "known_error": "We have no test on magnets, and in our tests on 54 other crystals with direct gaps over 1.2 eV, it missed the refractive index measured below the gap by 3% on average."}, "notes": ["In a magnet one shift for all transitions is crude, and those within an ion's own shell, which colour many such crystals, are missing. If p, d or f levels of Cm form a band edge, spin–orbit coupling mixes them, which can brighten a weak or forbidden transition, though not one that parity forbids, and can shrink the spread between polarisations. r²SCAN+rVV10 misplaces the f levels of Cm, so the transitions from or to them are unreliable.", "The onsets share the error of HSE06's gap. We have no test on such magnets, and in our tests on four magnetic dioxides of actinides HSE06 missed the measured gap by 0.3 eV on average.", "The remaining notes are on the crystal's structure and ground state.", "Nearly all the compounds of Cm from which the hull is built are copies of like elements' compounds, so a missing competing phase is likelier than usual.", "The gap in r²SCAN+rVV10 is typically 20 to 30% too narrow, by our tests.", "With spin–orbit coupling a gap in r²SCAN+rVV10 is usually too narrow, so it needn't be nearer the real one than the gap without.", "r²SCAN+rVV10 can choose the wrong magnetic order, or give one to a crystal that really has none."], "caution": "Some of these results are doubtful; see the notes after them.", "values": {"refractive_index_at_long_wavelengths": 2.63, "electronic_permittivity": 6.94, "refractive_index_at_589_nm": 2.88, "refractive_index_at_589_nm_by_polarisation": {"along a": 2.9, "along b": 2.8, "along c": 2.92}, "birefringence_at_long_wavelengths": 0.09, "birefringence_at_589_nm": 0.12, "abbe_number": null, "onset_of_direct_absorption_at_1_per_μm_eV": 2.61, "onset_above_band_gap_eV": 0.67, "onset_of_direct_absorption_at_10_per_μm_eV": 3.01, "direct_absorption_at_589_nm_per_μm": 0, "efficiency_of_an_ideal_solar_cell_0.5_μm_thick_by_direct_absorption_percent": 8.7}, "structure": {"cell": {"a": 4.108, "b": 13.463, "c": 10.743}, "sites": [["Sr", "4c", 0, 0.2498, 0.25], ["Cu", "4c", 0, 0.5292, 0.25], ["Cm", "4a", 0, 0, 0], ["Se", "4c", 0, 0.9222, 0.25], ["Se", "8f", 0, 0.3585, 0.5711]], "relaxed_in": "r²SCAN+rVV10", "starting_structure": "a guess, made by putting other elements into another crystal's structure, with its cell estimated from like compounds, by learned potentials and a fit to DFT's volumes"}, "ground_state": {"method": "r²SCAN+rVV10", "program": "dft", "energy_above_hull_meV_per_atom": 0, "magnetic_order": "antiferromagnetic"}, "notes_on_the_results": {"notes": ["Every transition is moved up by 0.52 eV, which makes the least direct gap 2.20 eV, as in HSE06. The band gap in HSE06 is 1.94 eV, and without phonons nothing is absorbed between the two.", "The transition across r²SCAN+rVV10's least direct gap is weak: its Kane energy 2|p|²/m is 0.04 eV, as a mean over polarisations (0.01 along a, 0.00 along b and 0.10 along c). That is summed over the 2 transitions within about 0.03 eV of the lowest. The first transition at that point whose mean Kane energy is 1 eV or more lies 1.02 eV higher.", "Direct absorption that is under 1 per μm, but can still matter in a thick piece, begins at the least direct gap of 2.20 eV.", "Some polarisation reaches 1 per μm at 2.58 eV, and at 2.78 eV all of them do, a spread of 0.20 eV. By axis, it is first reached at 2.66 eV along a, 2.58 eV along b and 2.78 eV along c.", "Up to 9 eV, the mean ε₂, smoothed by 0.1 eV, has peaks of 9.2 at 4.2 eV and 8.1 at 7.5 eV.", "The mean index rises by 0.2829 from 656 to 486 nm, for an Abbe number of 6.6, which doesn't count, since the crystal absorbs at or near those wavelengths.", "Sunlight (AM1.5G) offers 16.0 mA/cm² above the band gap of 1.94 eV, of which a film 500 nm thick on a mirror, with no reflection at its front, absorbs 5.9 by direct transitions. With only the radiative loss of a perfect absorber with that gap, a film's efficiency would be 8.7%.", "Spin–orbit coupling, which is left out, narrows the band gap by an estimated 0.13 eV, and may move the onsets by as much. The absorption at 589 nm could then be much stronger.", "The remaining notes are on the crystal's structure and ground state.", "The ground state's band edges weren't searched for again with spin–orbit coupling, so its gap with that may be too wide."]}, "run_times": {"this_property": ["HSE06 single point with band energies (24 atoms, 12 k-points, bands at 5 k-points, spin-polarised): 13 min on 32 vCPUs (Intel Xeon).", "PBEsol+U single point (24 atoms, 4 k-points, spin-polarised): 43 s on 4 vCPUs (Intel Xeon).", "HSE06 single point (24 atoms, 12 k-points, spin-polarised): 10 min on 16 vCPUs (Intel Xeon).", "r²SCAN+rVV10 single point with independent-particle optics, 2 runs (24 atoms, 72 k-points, spin-polarised): 2.6 min (1 k-point for the optics, 110 empty bands) and 57 min (176 empty bands, k·p interpolation between the k-points) on 16 vCPUs (Intel Xeon).", "Together these used 26 vCPU-hours."]}}